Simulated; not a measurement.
{"formula": "Lu2RuB6", "space_group": "Pbam", "property": "Bader charges", "method": {"name": "r²SCAN, with Bader's analysis of the density", "program": "our DFT code", "known_error": "In our tests on over 100 crystals, our DFT code's and VASP's mean charges of an element differed by 0.01 e in the median, and by about 0.3 e at most, in perchlorates, where our DFT code's match a calculation with all the electrons."}, "notes": ["Sites are numbered by element in the order of the structure's list, and are given only where an element's atoms differ by 0.05 e or more.", "A Bader charge is not an oxidation state: in a salt it's usually smaller, and in an alloy it also counts how the atoms share the space.", "Our own script averages the atoms' charges, and gives any maximum of the density on a bond between two like atoms of a non-metal or metalloid to those atoms.", "Electrons between the atoms, as in an electride, count as an atom's unless the density has a maximum there."], "values": {"mean_charges_e": {"Lu": 1.72, "Ru": -0.03, "B": -0.57}, "charges_of_unlike_sites_e": {"Lu1": 1.64, "Lu2": 1.8, "B1": -0.53, "B2": -0.47, "B3": -0.81, "B4": -0.51, "B5": -0.53, "B6": -0.54}, "mean_basin_volumes_Å3": {"Lu": 11.9, "Ru": 14.3, "B": 8.9}}, "structure": {"cell": {"a": 9.003, "b": 11.359, "c": 3.571}, "sites": [["Lu", "4g", 0.0562, 0.1269, 0], ["Lu", "4g", 0.1796, 0.4142, 0], ["Ru", "4g", 0.1377, 0.6791, 0], ["B", "4h", 0.0186, 0.2871, 0.5], ["B", "4h", 0.0534, 0.5663, 0.5], ["B", "4h", 0.1071, 0.9705, 0.5], ["B", "4h", 0.131, 0.8157, 0.5], ["B", "4h", 0.2083, 0.2346, 0.5], ["B", "4h", 0.2489, 0.5795, 0.5]], "relaxed_in": "r²SCAN", "starting_structure": "a calculated one from the Materials Project"}, "ground_state": {"method": "r²SCAN", "program": "our DFT code", "energy_above_hull_meV_per_atom": 0, "magnetic_order": "none"}, "run_times": {"this_property": ["Our DFT code, r²SCAN single point with Bader charges (36 atoms, 240 k-points): 48 s on 16 vCPUs (AMD EPYC)."]}}